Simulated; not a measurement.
{"series": "Hf0.5Zr0.5O2 with 4 X on cation sites and 2 anion vacancies, in a cell of 32 formula units, as a (001) film at -2% strain", "what_changes": "the element X", "about": "These values are gathered from the members' own records, and the series may have further members that aren't given here. A pair of members is compared in the methods that have both. The methods disagree on it if two put it in opposite orders, each by more than any stated margin, and it's otherwise too close to tell if one is within that margin. Signs are counted likewise. A percentage is null where the mean size is within the margin. Agreement between methods doesn't show that they're right.", "quantities": [{"quantity": "the monoclinic (P2₁/c) phase's energy over that of the polar phase in the film's named orientation, in meV per formula unit", "methods_and_checks": ["DFT, from structures that the learned potential PET-MAD proposed. Each semilocal functional has its own relaxations, and any other method is a single point on those of r²SCAN+rVV10. A film is a bulk cell, strained from its own composition's stress-free polar phase. This phase takes its lowest orientation on that plane in r²SCAN+rVV10, while the polar one that it's set against isn't turned. The other methods mostly keep that orientation, which needn't be their lowest. The nearest checks against measurements follow, for r²SCAN+rVV10. The tetragonal phase's energy over the monoclinic's at 0 K, against the heats of that change in hot HfO2 and ZrO2: 28% too high on 2 values (mark 30%); the change is 98% off. This missed our marks. Whether the dopants with which one lab found a high remanent polarisation (Y, La, Sr, Ba, Nd, Sm and Er) favour polar over monoclinic HfO2, at 6.25%, more than those with a low one (Al, Ga, In, Mg, Co and Ni): 42 of 42 pairs go the right way. This met our marks. The order within either group wasn't tested. Which way HfO2's phases move with more Y, Sr, Ba, Mg or Ce, against experiment: 5 of 6 go the right way. This met our marks. The wrong one is Mg's."], "members": [{"member": "Al", "note": "No value, as the polar phase relaxed to a structure nearer to the tetragonal phase."}, {"member": "Y", "note": "The polar phase isn't kept in LDA.", "r²SCAN": -13.1, "PBEsol": -11.2, "HSE06": -19.9}, {"member": "La", "note": "No value, as the polar phase distorted past our own limits for counting it as that phase, or changed its variant."}, {"member": "Gd", "r²SCAN": -11.3, "PBEsol": -9.4, "LDA": 5.8, "HSE06": -17.7}, {"member": "Ga", "r²SCAN": -48.6, "PBEsol": -49.0, "LDA": -39.5, "HSE06": -57.3}, {"member": "Sc", "note": "Its own record lists a doubt. The cell that is listed as the polar phase is strongly distorted, and lies 26% of the way to the tetragonal phase.", "r²SCAN": -28.9, "PBEsol": -26.6, "LDA": -6.7}]}, {"quantity": "the tetragonal (P4₂/nmc) phase's energy over that of the polar phase in the film's named orientation, in meV per formula unit", "methods_and_checks": ["DFT, from structures that the learned potential PET-MAD proposed. Each semilocal functional has its own relaxations, and any other method is a single point on those of r²SCAN+rVV10. A film is a bulk cell, strained from its own composition's stress-free polar phase. This phase takes its lowest orientation on that plane in r²SCAN+rVV10, while the polar one that it's set against isn't turned. The other methods mostly keep that orientation, which needn't be their lowest. The nearest checks against measurements follow, for r²SCAN+rVV10. The tetragonal phase's energy over the monoclinic's at 0 K, against the heats of that change in hot HfO2 and ZrO2: 28% too high on 2 values (mark 30%); the change is 98% off. This missed our marks. Whether the dopants with which one lab found a high remanent polarisation (Y, La, Sr, Ba, Nd, Sm and Er) favour polar over monoclinic HfO2, at 6.25%, more than those with a low one (Al, Ga, In, Mg, Co and Ni): 42 of 42 pairs go the right way. This met our marks. The order within either group wasn't tested. Which way HfO2's phases move with more Y, Sr, Ba, Mg or Ce, against experiment: 5 of 6 go the right way. This met our marks. The wrong one is Mg's."], "members": [{"member": "Al", "note": "No value, as the polar phase relaxed to a structure nearer to the tetragonal phase."}, {"member": "Y", "note": "The polar phase isn't kept in LDA.", "r²SCAN": -17.5, "PBEsol": -25.4, "HSE06": -23.7}, {"member": "La", "note": "No value, as the polar phase distorted past our own limits for counting it as that phase, or changed its variant."}, {"member": "Gd", "note": "In r²SCAN+rVV10 the tetragonal cell is nearer to the cubic phase than to the tetragonal one. Its own record lists a doubt. The cell that is listed as tetragonal is so only on average. It has distorted with the cell's own period, and only 57% of the Hf and Zr that could have eight bonds keep them. An undistorted tetragonal phase would lie higher.", "r²SCAN": -27.9, "PBEsol": -33.8, "LDA": -51.0, "HSE06": -31.9}, {"member": "Ga", "note": "Its own record lists a doubt. The cell that is listed as tetragonal is so only on average. It has distorted with the cell's own period, and only 48% of the Hf and Zr that could have eight bonds keep them. An undistorted tetragonal phase would lie higher.", "r²SCAN": -36.6, "PBEsol": -40.9, "LDA": -54.2, "HSE06": -38.3}, {"member": "Sc", "note": "Its own record lists a doubt. The cell that is listed as the polar phase is strongly distorted, and lies 26% of the way to the tetragonal phase. Of the Hf and Zr that could have eight bonds in the tetragonal cell, fewer keep them in r²SCAN (67%) than in r²SCAN+rVV10 (100%). So that cell has distorted there, and part of the difference between the functionals is one of structure.", "PBEsol": -6.9, "LDA": -28.2, "HSE06": -7.0}]}, {"quantity": "the best-oriented polar phase's energy over that of the polar phase in the film's named orientation, in meV per formula unit", "methods_and_checks": ["DFT, from structures that the learned potential PET-MAD proposed. Each semilocal functional has its own relaxations, and any other method is a single point on those of r²SCAN+rVV10. A film is a bulk cell, strained from its own composition's stress-free polar phase. This phase takes its lowest orientation on that plane in r²SCAN+rVV10, while the polar one that it's set against isn't turned. The other methods mostly keep that orientation, which needn't be their lowest. The nearest checks against measurements follow, for r²SCAN+rVV10. The tetragonal phase's energy over the monoclinic's at 0 K, against the heats of that change in hot HfO2 and ZrO2: 28% too high on 2 values (mark 30%); the change is 98% off. This missed our marks. Whether the dopants with which one lab found a high remanent polarisation (Y, La, Sr, Ba, Nd, Sm and Er) favour polar over monoclinic HfO2, at 6.25%, more than those with a low one (Al, Ga, In, Mg, Co and Ni): 42 of 42 pairs go the right way. This met our marks. The order within either group wasn't tested. Which way HfO2's phases move with more Y, Sr, Ba, Mg or Ce, against experiment: 5 of 6 go the right way. This met our marks. The wrong one is Mg's."], "members": [{"member": "Al", "note": "No value, as the polar phase relaxed to a structure nearer to the tetragonal phase."}, {"member": "Y", "note": "The polar phase isn't kept in LDA.", "r²SCAN+rVV10": -25.0, "r²SCAN": -23.9, "PBEsol": -23.4, "HSE06": -26.8}, {"member": "La", "note": "No value, as the polar phase distorted past our own limits for counting it as that phase, or changed its variant."}, {"member": "Gd", "r²SCAN": -23.5, "PBEsol": -23.0, "LDA": -24.0, "HSE06": -27.3}, {"member": "Ga", "r²SCAN+rVV10": -20.7, "r²SCAN": -19.0, "PBEsol": -20.1, "LDA": -22.3, "HSE06": -26.7}, {"member": "Sc", "note": "Its own record lists a doubt. The cell that is listed as the polar phase is strongly distorted, and lies 26% of the way to the tetragonal phase.", "r²SCAN": -23.7, "PBEsol": -22.7, "LDA": -25.0, "HSE06": -28.0}]}, {"quantity": "the polar phase's gap, in eV", "methods_and_checks": ["DFT, from structures that the learned potential PET-MAD proposed. Each semilocal functional has its own relaxations, and any other method is a single point on those of r²SCAN+rVV10. A film is a bulk cell, strained from its own composition's stress-free polar phase. The gap counts a defect's level. The nearest checks against measurements follow. The HSE06 gap, against a film of Hf0.5Zr0.5O2: 6% too high on 1 value (mark 10%). This met our marks."], "members": [{"member": "Al", "note": "No value, as the polar phase relaxed to a structure nearer to the tetragonal phase."}, {"member": "Y", "note": "The polar phase isn't kept in LDA.", "r²SCAN+rVV10": 4.26, "r²SCAN": 4.3, "PBEsol": 3.81, "HSE06": 5.4}, {"member": "La", "note": "No value, as the polar phase distorted past our own limits for counting it as that phase, or changed its variant."}, {"member": "Gd", "r²SCAN+rVV10": 4.21, "r²SCAN": 4.26, "PBEsol": 3.78, "LDA": 3.76, "HSE06": 5.36}, {"member": "Ga", "r²SCAN+rVV10": 4.25, "r²SCAN": 4.3, "PBEsol": 3.74, "LDA": 3.65, "HSE06": 5.39}, {"member": "Sc", "note": "Its own record lists a doubt. The cell that is listed as the polar phase is strongly distorted, and lies 26% of the way to the tetragonal phase.", "r²SCAN+rVV10": 4.14, "r²SCAN": 4.17, "PBEsol": 3.66, "LDA": 3.66, "HSE06": 5.3}], "agreement": {"margin": 0.03, "all methods": {"on_each_member's_sign": {"agree": 4, "disagree": 0}, "on_each_pair's_order": {"agree": 2, "disagree": 1, "too_close_to_tell": 3}}, "r²SCAN against r²SCAN+rVV10": {"on_each_member's_sign": {"agree": 4, "disagree": 0}, "on_each_pair's_order": {"agree": 5, "disagree": 0, "too_close_to_tell": 1}, "mean_difference": 0.0425, "mean_absolute_difference_as_percent_of_the_mean_size": 1.0, "mean_absolute_difference_in_changes_between_members_as_percent_of_their_mean_size": 17.5}, "PBEsol against r²SCAN+rVV10": {"on_each_member's_sign": {"agree": 4, "disagree": 0}, "on_each_pair's_order": {"agree": 3, "disagree": 1, "too_close_to_tell": 2}, "mean_difference": -0.467, "mean_absolute_difference_as_percent_of_the_mean_size": 11.1, "mean_absolute_difference_in_changes_between_members_as_percent_of_their_mean_size": 67.5}, "HSE06 against r²SCAN+rVV10": {"on_each_member's_sign": {"agree": 4, "disagree": 0}, "on_each_pair's_order": {"agree": 4, "disagree": 0, "too_close_to_tell": 2}, "mean_difference": 1.15, "mean_absolute_difference_as_percent_of_the_mean_size": 27.2, "mean_absolute_difference_in_changes_between_members_as_percent_of_their_mean_size": 17.5}, "LDA against r²SCAN+rVV10": {"on_each_member's_sign": {"agree": 3, "disagree": 0}, "on_each_pair's_order": {"agree": 1, "disagree": 1, "too_close_to_tell": 1}, "mean_difference": -0.51, "mean_absolute_difference_in_changes_between_members_as_percent_of_their_mean_size": 136.4}}}, {"quantity": "the barrier to uniform reversal by the tetragonal structure, in meV per formula unit", "methods_and_checks": ["DFT, from structures that the learned potential PET-MAD proposed. Each semilocal functional has its own relaxations, and any other method is a single point on those of r²SCAN+rVV10. A film is a bulk cell, strained from its own composition's stress-free polar phase. A barrier is its top over the starting state, so it leaves out the larger climb from any lower structure on the way. Barriers have no measured values. The nearest checks against measurements follow, for r²SCAN+rVV10. The steepest slope of a uniform reversal's energy against its polarisation, on the route where it's least, against the coercive fields along c of (111) HfO2 films with Ce, Y or Zr: 7.7 times as large on 5 values (mark 50%). This missed our marks. Films switch by nuclei and moving walls."], "members": [{"member": "Al", "note": "No value, as the polar phase relaxed to a structure nearer to the tetragonal phase."}, {"member": "Y", "note": "No value, as the reversed state relaxed to a structure nearer to the tetragonal phase."}, {"member": "La", "note": "No value, as the polar phase distorted past our own limits for counting it as that phase, or changed its variant."}, {"member": "Gd", "note": "No value, as the reversed state relaxed to a structure nearer to the tetragonal phase."}, {"member": "Ga", "r²SCAN+rVV10": 102.3, "r²SCAN": 99.7, "PBEsol": 92.4, "LDA": 93.8, "HSE06": 101.5}, {"member": "Sc", "note": "Its own record lists a doubt. The cell that is listed as the polar phase is strongly distorted, and lies 26% of the way to the tetragonal phase.", "r²SCAN": 28.3, "PBEsol": 21.3, "LDA": 18.4, "HSE06": 21.1}]}, {"quantity": "the barrier to uniform reversal across the cation planes, in meV per formula unit", "methods_and_checks": ["DFT, from structures that the learned potential PET-MAD proposed. Each semilocal functional has its own relaxations, and any other method is a single point on those of r²SCAN+rVV10. A film is a bulk cell, strained from its own composition's stress-free polar phase. A barrier is its top over the starting state, so it leaves out the larger climb from any lower structure on the way. Barriers have no measured values. The nearest checks against measurements follow, for r²SCAN+rVV10. The steepest slope of a uniform reversal's energy against its polarisation, on the route where it's least, against the coercive fields along c of (111) HfO2 films with Ce, Y or Zr: 7.7 times as large on 5 values (mark 50%). This missed our marks. Films switch by nuclei and moving walls."], "members": [{"member": "Al", "note": "No value, as the polar phase relaxed to a structure nearer to the tetragonal phase."}, {"member": "Y", "note": "The polar phase isn't kept in LDA.", "r²SCAN+rVV10": 149.7, "r²SCAN": 156.6, "PBEsol": 146.1, "HSE06": 169.9}, {"member": "La", "note": "No value, as the polar phase distorted past our own limits for counting it as that phase, or changed its variant."}, {"member": "Gd", "note": "Its own record lists a doubt. In LDA, the reversed state of the route across the cation planes relaxed to a structure nearer to the cubic phase.", "r²SCAN+rVV10": 176.0, "r²SCAN": 180.8, "PBEsol": 170.8, "HSE06": 194.3}, {"member": "Ga", "note": "Its own record lists a doubt. On the route across the cation planes, in r²SCAN+rVV10, r²SCAN, PBEsol and LDA, an atom ends on another site than its own, as when it fills a vacancy. That hop is part of the route's energies and of the charge that it moves.", "r²SCAN+rVV10": 115.6, "r²SCAN": 126.5, "PBEsol": 113.0, "LDA": 110.6, "HSE06": 135.8}, {"member": "Sc", "note": "Its own record lists a doubt. The cell that is listed as the polar phase is strongly distorted, and lies 26% of the way to the tetragonal phase. In LDA, the reversed state of the route across the cation planes relaxed to a structure nearer to the tetragonal phase.", "r²SCAN": 172.6, "PBEsol": 157.2, "HSE06": 185.7}]}, {"quantity": "the barrier on the lowest free path found, in meV per formula unit", "methods_and_checks": ["DFT, from structures that the learned potential PET-MAD proposed. Each semilocal functional has its own relaxations, and any other method is a single point on those of r²SCAN+rVV10. A film is a bulk cell, strained from its own composition's stress-free polar phase. A barrier is its top over the starting state, so it leaves out the larger climb from any lower structure on the way. On a free path the rows of atoms needn't reverse in step, so its barrier depends on the cell's size. The main method is r²SCAN+rVV10. The other methods have only the saddle that is highest in the main one. Barriers have no measured values. The nearest checks against measurements follow, for r²SCAN+rVV10. The steepest slope of a uniform reversal's energy against its polarisation, on the route where it's least, against the coercive fields along c of (111) HfO2 films with Ce, Y or Zr: 7.7 times as large on 5 values (mark 50%). This missed our marks. Films switch by nuclei and moving walls."], "members": [{"member": "Al", "note": "No value, as the polar phase relaxed to a structure nearer to the tetragonal phase."}, {"member": "Y", "note": "The polar phase isn't kept in LDA. Not every route had a reversed state to search towards.", "r²SCAN+rVV10": 51.9, "r²SCAN": 53.4, "PBEsol": 47.2, "HSE06": 53.7}, {"member": "La", "note": "No value, as the polar phase distorted past our own limits for counting it as that phase, or changed its variant."}, {"member": "Gd", "note": "Not every route had a reversed state to search towards.", "r²SCAN+rVV10": 52.9, "r²SCAN": 54.8, "PBEsol": 48.2, "LDA": 46.5, "HSE06": 55.5}, {"member": "Ga", "note": "The free path began as the route across the cation planes. Its own record lists a doubt. In LDA no saddle was found near the free path's top, so it has no value there. On the route across the cation planes, in r²SCAN+rVV10, r²SCAN, PBEsol and LDA, an atom ends on another site than its own, as when it fills a vacancy. That hop is part of the route's energies and of the charge that it moves. ", "r²SCAN": 38.4, "PBEsol": 29.2, "HSE06": 40.9}, {"member": "Sc", "note": "Its own record lists a doubt. The cell that is listed as the polar phase is strongly distorted, and lies 26% of the way to the tetragonal phase.", "r²SCAN": 22.1, "PBEsol": 18.4, "LDA": 16.1, "HSE06": 18.4}]}, {"quantity": "the polarisation that reverses by the tetragonal structure, in μC/cm²", "methods_and_checks": ["DFT, from structures that the learned potential PET-MAD proposed. Each semilocal functional has its own relaxations, and any other method is a single point on those of r²SCAN+rVV10. A film is a bulk cell, strained from its own composition's stress-free polar phase. The nearest checks against measurements follow, for r²SCAN+rVV10. The polarisation by the tetragonal route, against spontaneous ones inferred from Y-doped HfO2 films: 12% off on 3 values (mark 20%). This met our marks. That polarisation, against √3 times the remanent one of (111) HfO2 films with Ce, Y or Zr: 2.1 times as large on 5 values (mark 20%); the changes are 46% off; 2 of 2 go the right way. This missed our marks. A remanent value counts only the part of a film that is polar and switches."], "members": [{"member": "Al", "note": "No value, as the polar phase relaxed to a structure nearer to the tetragonal phase."}, {"member": "Y", "note": "No value, as the reversed state relaxed to a structure nearer to the tetragonal phase."}, {"member": "La", "note": "No value, as the polar phase distorted past our own limits for counting it as that phase, or changed its variant."}, {"member": "Gd", "note": "No value, as the reversed state relaxed to a structure nearer to the tetragonal phase."}, {"member": "Ga", "r²SCAN+rVV10": 45.9, "r²SCAN": 44.2, "PBEsol": 46.2, "LDA": 47.2}, {"member": "Sc", "note": "Its own record lists a doubt. The cell that is listed as the polar phase is strongly distorted, and lies 26% of the way to the tetragonal phase.", "PBEsol": 44.4, "LDA": 41.0}]}, {"quantity": "the polarisation that reverses across the cation planes, in μC/cm²", "methods_and_checks": ["DFT, from structures that the learned potential PET-MAD proposed. Each semilocal functional has its own relaxations, and any other method is a single point on those of r²SCAN+rVV10. A film is a bulk cell, strained from its own composition's stress-free polar phase. The nearest checks against measurements follow, for r²SCAN+rVV10. The polarisation by the tetragonal route, against spontaneous ones inferred from Y-doped HfO2 films: 12% off on 3 values (mark 20%). This met our marks. That polarisation, against √3 times the remanent one of (111) HfO2 films with Ce, Y or Zr: 2.1 times as large on 5 values (mark 20%); the changes are 46% off; 2 of 2 go the right way. This missed our marks. A remanent value counts only the part of a film that is polar and switches."], "members": [{"member": "Al", "note": "No value, as the polar phase relaxed to a structure nearer to the tetragonal phase."}, {"member": "Y", "note": "The polar phase isn't kept in LDA.", "r²SCAN+rVV10": 74.0, "r²SCAN": 72.0, "PBEsol": 75.9}, {"member": "La", "note": "No value, as the polar phase distorted past our own limits for counting it as that phase, or changed its variant."}, {"member": "Gd", "note": "Its own record lists a doubt. In LDA, the reversed state of the route across the cation planes relaxed to a structure nearer to the cubic phase.", "r²SCAN+rVV10": 70.4, "r²SCAN": 70.6, "PBEsol": 71.1}, {"member": "Ga", "note": "Its own record lists a doubt. On the route across the cation planes, in r²SCAN+rVV10, r²SCAN, PBEsol and LDA, an atom ends on another site than its own, as when it fills a vacancy. That hop is part of the route's energies and of the charge that it moves.", "r²SCAN+rVV10": 75.1, "r²SCAN": 75.8, "PBEsol": 74.6, "LDA": 75.8}, {"member": "Sc", "note": "Its own record lists a doubt. The cell that is listed as the polar phase is strongly distorted, and lies 26% of the way to the tetragonal phase. In LDA, the reversed state of the route across the cation planes relaxed to a structure nearer to the tetragonal phase.", "r²SCAN": 74.9}]}]}